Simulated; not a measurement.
{"formula": "In3Zr3TiSe8", "space_group": "R-3m", "property": "altermagnetism and spin splitting", "method": {"name": "r²SCAN+rVV10", "program": "dft", "known_error": "Its classing of a given order agreed with a second analysis for all 137 antiferromagnets in our tests, so it is as sure as the calculated order and structure."}, "notes": ["The remaining notes are on the crystal's structure and ground state.", "Without a U, r²SCAN+rVV10 can turn an insulating sulfide or selenide with moments into a metal, as r²SCAN did GaV₄S₈ in our tests, though most such metals had no gap in HSE06 either.", "r²SCAN+rVV10 can give a metal moments that are too large, or that the real one lacks, and can choose the wrong order."], "structure": {"cell": {"a": 7.489, "c": 23.472}, "sites": [["In", "9d", 0.5, 0, 0.5], ["Zr", "9e", 0.5, 0, 0], ["Ti", "3a", 0, 0, 0], ["Se", "6c", 0, 0, 0.2636], ["Se", "18h", 0.1639, 0.8361, 0.0681]], "relaxed_in": "r²SCAN+rVV10", "starting_structure": "a calculated one from the Alexandria database"}, "values": {"is_altermagnet": false, "largest_spin_moment_within_a_sphere_μB": 0.91}, "ground_state": {"method": "r²SCAN+rVV10", "program": "dft", "energy_above_hull_meV_per_atom": 68, "magnetic_order": "antiferromagnetic"}, "notes_on_the_results": {"notes": ["In the calculated order, spins are opposed in 2/3 of the Ti–Ti pairs at 7.49 Å and in 2/3 at 8.94 Å. The real crystal's pattern can be another.", "It isn't an altermagnet, since a translation takes one spin's atoms to the other's, which makes the two spins' bands the same at every k-point. None of the orders that were searched is one."]}}